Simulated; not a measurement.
{"formula": "C22H24N4NiO8", "space_group": "P-1", "property": "relaxed structure and formation energy", "method": {"name": "r²SCAN+rVV10", "program": "dft", "known_error": "On molecular and organic crystals with hydrogen in our tests, none with a Hubbard U, it put 14 formation energies 0.1 eV per atom below their measured enthalpies, and made volumes 5% too small, on average. Its competing phases and elements may have used one too. Put on one zero, their energies agreed within 0.13 meV per atom in nine of ten, but about one magnetic run in fifty ended in another state."}, "notes": ["The hull is built from a list of measured and predicted phases of these elements, in the same method. Most of those were relaxed by a learned potential and then loosely by DFT, which in a few left the potential's cell as it was.", "In our tests the cohesive energies of 22 transition metals missed by 0.4 eV per atom on average, and a compound carries its elements' errors in proportion.", "The formation energy leaves out zero-point energy, which matters with so much hydrogen.", "An organic compound can lie far above the hull and still keep, since its bonds change only over high barriers.", "The groups are judged by their atoms' distances, and leave out bonds to metals.", "A label such as N1 counts that element's sites, in the structure's order.", "The formation energy is relative to N₂ molecules, H₂ molecules, ferromagnetic fcc Ni, graphite and O₂ molecules.", "Our list of phases has no other structure of this formula, so none was compared.", "Without a U, the gap in r²SCAN+rVV10 of a compound with moments on an open d shell can be several times too narrow.", "r²SCAN+rVV10 can choose the wrong magnetic order, or give one to a crystal that really has none."], "caution": "Some of these results are doubtful; see the notes after them.", "structure": {"cell": {"a": 7.281, "b": 8.832, "c": 9.171, "alpha": 78.99, "beta": 80, "gamma": 69.93}, "sites": [["N", "2i", 0.1453, 0.9513, 0.7916], ["N", "2i", 0.2946, 0.7902, 0.6168], ["H", "2i", 0.0438, 0.297, 0.7051], ["H", "2i", 0.0495, 0.5988, 0.0398], ["H", "2i", 0.1147, 0.4118, 0.44], ["H", "2i", 0.2305, 0.6936, 0.8441], ["H", "2i", 0.2154, 0.7088, 0.1018], ["H", "2i", 0.2352, 0.4378, 0.0428], ["H", "2i", 0.2717, 0.2355, 0.2478], ["H", "2i", 0.2797, 0.7284, 0.3464], ["H", "2i", 0.3692, 0.8007, 0.0687], ["H", "2i", 0.3711, 0.9352, 0.3101], ["H", "2i", 0.3866, 0.0507, 0.9081], ["H", "2i", 0.4596, 0.4744, 0.2444], ["Ni", "1a", 0, 0, 0], ["C", "2i", 0.1131, 0.218, 0.6204], ["C", "2i", 0.153, 0.2813, 0.4724], ["C", "2i", 0.1647, 0.0491, 0.6557], ["C", "2i", 0.2243, 0.8006, 0.763], ["C", "2i", 0.2441, 0.1805, 0.362], ["C", "2i", 0.2573, 0.949, 0.5436], ["C", "2i", 0.2994, 0.1621, 0.9579], ["C", "2i", 0.2994, 0.0123, 0.3956], ["C", "2i", 0.3785, 0.63, 0.4129], ["C", "2i", 0.3976, 0.6435, 0.5577], ["C", "2i", 0.481, 0.4864, 0.3551], ["O", "2i", 0.1197, 0.1815, 0.9985], ["O", "2i", 0.1618, 0.5339, 0.093], ["O", "2i", 0.2276, 0.8166, 0.1009], ["O", "2i", 0.3854, 0.2593, 0.9701]], "relaxed_in": "r²SCAN+rVV10", "before_relaxation": {"source": "a measured one from the Crystallography Open Database", "space_group": "P-1", "cell": {"a": 7.443, "b": 9.09, "c": 9.386, "alpha": 78.46, "beta": 77.79, "gamma": 67.86}, "sites": [["N", "2i", 0.1401, 0.9494, 0.7884], ["N", "2i", 0.2924, 0.7898, 0.6148], ["H", "2i", 0.0535, 0.2762, 0.6924], ["H", "2i", 0.0707, 0.5788, 0.0595], ["H", "2i", 0.1238, 0.38, 0.4507], ["H", "2i", 0.2215, 0.7136, 0.8291], ["H", "2i", 0.2342, 0.7201, 0.0905], ["H", "2i", 0.2356, 0.4418, 0.0441], ["H", "2i", 0.2765, 0.2156, 0.2706], ["H", "2i", 0.2969, 0.7136, 0.3614], ["H", "2i", 0.3521, 0.8079, 0.0709], ["H", "2i", 0.3681, 0.9402, 0.3267], ["H", "2i", 0.3723, 0.0622, 0.9095], ["H", "2i", 0.4679, 0.4738, 0.2678], ["Ni", "1a", 0, 0, 0], ["C", "2i", 0.1142, 0.2091, 0.6202], ["C", "2i", 0.1574, 0.2698, 0.4762], ["C", "2i", 0.1641, 0.044, 0.6542], ["C", "2i", 0.2178, 0.802, 0.7584], ["C", "2i", 0.2504, 0.1702, 0.367], ["C", "2i", 0.2585, 0.9456, 0.5438], ["C", "2i", 0.2948, 0.1551, 0.9507], ["C", "2i", 0.304, 0.0069, 0.399], ["C", "2i", 0.3784, 0.6277, 0.4172], ["C", "2i", 0.3974, 0.6428, 0.5558], ["C", "2i", 0.4807, 0.4846, 0.3612], ["O", "2i", 0.1175, 0.1757, 0.9902], ["O", "2i", 0.1857, 0.5292, 0.0815], ["O", "2i", 0.2328, 0.8142, 0.0909], ["O", "2i", 0.3775, 0.2468, 0.9612]]}}, "values": {"formation_energy_eV_per_atom": -0.361, "energy_above_hull_meV_per_atom": 154, "cohesive_energy_eV_per_atom": 4.98, "band_gap_eV": 3.23, "gap_is_direct": false, "least_direct_gap_eV": 3.25, "density_g_per_cm3": 1.63, "volume_Å3_per_atom": 9.15, "magnetic_order": "ferromagnetic", "kind_of_order_is_decided_in_this_method": false, "net_moment_μB_per_formula_unit": 2.0, "covalent_groups_of_non_metals_per_formula_unit": {"C20H14N4": 1, "H2O": 4, "CHO2": 2}, "dimensions_of_bonding": 1, "is_polar": false, "nearest_neighbours_Å": {"H–O": 0.97, "H–C": 1.08, "C–O": 1.25, "N–C": 1.31, "N–Ni": 2.06}, "neighbours": {"N1": "2 C at 1.31 and 1.39 Å (106° apart) and 1 Ni at 2.06 Å", "N2": "3 C (1 at 1.36, 1 at 1.39 and 1 at 1.41 Å)", "H1, H3, H4, H7, H8, H10, H11 and H12": "1 C at 1.08 to 1.11 Å", "H2 and H6": "1 O at 0.97 to 0.98 Å, facing 1 O at 1.76 to 1.91 Å (O–H···O 141 to 173°)", "H5 and H9": "1 O at 0.98 to 0.99 Å, facing 1 O at 1.67 to 1.74 Å (O–H···O 170 to 172°)", "Ni": "2 N at 2.06 Å and 4 O (2 at 2.07 and 2 at 2.08 Å) [NiN₂O₄ octahedron, angles 86 to 94°]", "C1, C2, C5, C8, C9 and C11": "1 H at 1.08 Å and 2 C at 1.38 to 1.40 Å (C–C–C 117 to 122°)", "C3, C6 and C10": "1 N at 1.39 to 1.41 Å and 2 C at 1.39 to 1.41 Å", "C4": "1 H at 1.08 Å and 2 N at 1.31 and 1.36 Å (N–C–N 113°)", "C7": "1 H at 1.11 Å and 2 O at 1.25 and 1.26 Å (O–C–O 125°)", "O1": "1 C at 1.26 Å and 1 Ni at 2.07 Å (C–O–Ni 122°)", "O2": "2 H at 0.97 and 0.98 Å (109° apart)", "O3": "2 H at 0.98 and 0.99 Å (104° apart) and 1 Ni at 2.08 Å", "O4": "1 C at 1.25 Å"}, "lowest_mixture_of_other_formulas": [{"formula": "C", "share_of_atoms": 0.356}, {"formula": "(NH4)2CO3·H2O", "space_group": "Pnma", "share_of_atoms": 0.288, "formation_energy_eV_per_atom": -0.855, "structure_is_from": "OQMD"}, {"formula": "NH3·H2O", "space_group": "Pbca", "share_of_atoms": 0.237, "formation_energy_eV_per_atom": -0.675}, {"formula": "H2O", "space_group": "R-3", "share_of_atoms": 0.102, "formation_energy_eV_per_atom": -1.067, "structure_is_from": "the Materials Project"}, {"formula": "Ni", "share_of_atoms": 0.017}], "energy_above_that_mixture_meV_per_atom": 154}, "measured": ["Measured at an unlisted temperature: a = 7.443 Å, b = 9.090 Å, c = 9.386 Å, α = 78.46°, β = 77.79° and γ = 67.86° (Li et al., Acta Crystallographica E, 2012; COD 2233487). The relaxed volume is 5.2% smaller. In the measured cell, the relaxed fractional coordinates put every atom but H within 0.19 Å of its measured place, and every H within 0.28 Å. A measured place of H is often rough, above all where it was found with X-rays, which hardly see H and put it too near the atom that it is bonded to."], "notes_on_the_results": {"notes": ["DFT reaches this structure both by itself and after a learned potential has taken the relaxation's first steps. No distortion of lower symmetry was looked for, except any that an order of spins or orbitals brings, so the crystal may be unstable against one.", "Another state ties with parallel spins, which are shown by convention.", "Its volume ends 5% smaller than in the measured structure from which it began. The calculation leaves out thermal and zero-point expansion.", "The strongest bonds, judged by their lengths, form chains and separate H₂O groups, and the shortest contact between those is H–O at 1.67 Å. That joins two of one kind of part, and not parts of different kinds. Between atoms other than H it is O–O at 2.66 Å.", "The magnetic order is undecided, since the lowest states are too close to rank with confidence. The spins lie 7.3 Å or more apart and hardly couple, so they would be paramagnetic at all but the lowest temperatures.", "The band gap is indirect, from Γ to the zone-boundary point k = (0.5, 0, 0). Both edges of the gap belong to the minority spin. The least direct gap within one spin lies at Γ. Here k is in the reciprocal axes of the conventional cell."]}, "run_times": {"relaxation_and_ground_state": ["The learned potential PET-OMat, first guess at the structure, which DFT may not use (59 atoms): 25 s on 4 vCPUs (AMD EPYC).", "r²SCAN+rVV10 single point, 16 runs: from 11 s (59 atoms, 24 k-points, light settings) to 39 s (118 atoms, 12 k-points, spin-polarised, light settings) on 16 vCPUs, summing to 4.8 min.", "r²SCAN+rVV10 relaxation, 6 runs (spin-polarised): from 18 s (59 atoms, 24 k-points, 2 steps) to 78 s (118 atoms, 40 k-points, 2 steps) on 16 vCPUs (AMD EPYC), summing to 4.9 min.", "r²SCAN+rVV10 single point with band energies, 2 runs (59 atoms, 80 k-points, spin-polarised): 66 s (bands at 68 k-points) and 85 s (bands at 108 k-points) on 16 vCPUs (AMD EPYC).", "Together these used 3.3 vCPU-hours."]}}